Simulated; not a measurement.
{"subject": "Diffusion of one H adatom on Pt(100)", "series": ["Adatoms on Pt(100), in which the adatom changes", "H adatoms on metals' fcc (100) faces, in which the substrate's metal changes"], "substrate": "The cell has Pt₈₀ and one adatom, in 11.10 × 11.10 Å at 90°, and is 23.4 Å high. It was cut from the fcc crystal (a = 3.926 Å in r²SCAN+rVV10), with close-packed rows along x, and its lowest 32 atoms are held. The clean slab was relaxed in each semilocal method, also from one random shake, which found nothing lower by over 0.02 eV. No other reconstruction was tried, whatever the real face does.", "method": {"r²SCAN+rVV10": "Plane-wave PAW in the DFT code, with a cutoff of 570 eV (the middle of a smooth one), 3 × 3 k-points centred on Γ, Gaussian smearing of 0.15 eV extrapolated to zero, and a dipole correction. Sites and saddles were run without spin, unless a test of each found a lower magnetic state. Each site and saddle is converged to 0.03 eV/Å on DFT's own forces, and each saddle's DFT curvature along its path is negative or nearly zero, unless a doubt says otherwise. Forces had an SCF tolerance of 1e-6 eV an atom, which is looser than the default. Each energy had the default, and the program's search for lower electronic states.", "PBEsol": "Converged in the same way at its own lattice constant (-0.2%), with a cutoff of 510 eV. Its points began at r²SCAN+rVV10's, and it had no search of its own for other sites or paths.", "RPBE": "Converged in the same way at its own lattice constant (+1.7%), with a cutoff of 510 eV. Its points began at r²SCAN+rVV10's, and it had no search of its own for other sites or paths.", "search": "The learned potential PET-MAD-S v1.6.0 and then PET-OMat-S v1.0.0, corrected to this case's 16 r²SCAN+rVV10 points, proposed the structures. From 5 unlike places it found 2 sites and traced 2 paths between sites. Exchange with the surface's atoms isn't covered. Every energy here is DFT's, but which sites a saddle joins, and the stability of each point in other directions, rest on that corrected potential.", "left_out": "The energies have no zero-point or thermal part, and no spin–orbit coupling. The cell is neutral, and the surface has no defects but those named."}, "known_errors": ["Against 87 measured barriers on flat faces, mostly of metals, r²SCAN+rVV10's median error is 26% (0.08 eV), more often too high than too low, which misses our mark of 20%. Between cases that share an adatom or a substrate and differ by over 0.1 eV, it has the right order in 169 of 186 pairs, with a mean error of 47% of the mean difference. The measurements have errors too, and those of different laboratories sometimes differ severalfold. On the 67 that all three have, the median errors are 25% in r²SCAN+rVV10, 26% in PBEsol and 19% in RPBE.", "Against 26 measured adsorption energies of metal atoms, nearly all on metals, r²SCAN+rVV10's median error is 26% (0.53 eV; always guessing the measured median gives 15%), and it binds too strongly in 21. That misses our mark of 10%.", "A harder search from other starts, begun on another potential, was made for 24 random cases of this sort. It changed none of 31 barriers by over 0.03 eV, and 2 more had a value in only one of the searches. Rearranged structures are only met by chance, and it met one over 0.1 eV below the usual search's lowest in 1 of those cases. In one its lowest site was 1.6 eV (20%) higher.", "In 15 random cases on flat metals, two more layers with a finer k-mesh and more vacuum changed barriers by a mean of 0.01 eV (2% of their mean size) and at most 0.03 eV, and adsorption energies by a mean of 0.04 eV (1% or less of their mean size) and at most 0.14 eV. In 1 case the larger cell gave no barrier. In one more the two cells' lowest sites were unlike structures, 2.8 eV apart.", "In 11 random cases on flat metals, a wider cell changed barriers by a mean of 0.01 eV (3% of their mean size) and at most 0.07 eV, and adsorption energies by a mean of 0.04 eV (1% of their mean size) and at most 0.11 eV. In one more the two cells' lowest sites were unlike structures, 1.1 eV apart."], "meanings": "An adsorption energy is from the clean slab and the free atom, and is negative where the atom binds. A barrier for hopping is the highest saddle on the lowest route that was found from the adatom's lowest site to a copy of it, less that site's energy. A structure counts as rearranged, and not as a site, if an atom of the slab has left its place, or if the adatom lies over 2 Å below where it would touch the slab from above (by covalent radii).", "energies_eV": {"barrier for hopping, in the easiest direction": {"r²SCAN+rVV10": 0.199, "PBEsol": 0.23, "RPBE": 0.177}, "adsorption energy": {"r²SCAN+rVV10": -3.136, "PBEsol": -3.172, "RPBE": -2.815}}, "agreement_between_methods": ["The barrier for hopping spans 0.053 eV among these 3 methods, or 26% of their mean size.", "The adsorption energy spans 0.357 eV among these 3 methods, or 12% of their mean size.", "They agree on the sign of each energy that more than one of them gives."], "rates_per_second": {"about": "At 25, 100, 250 and 400 °C, for crossing one copy of that saddle from the site that its barrier counts from, by transition-state theory with no tunnelling or recrossing. Every method takes r²SCAN+rVV10's prefactors, which treat the adatom alone, on a held slab, as a quantum harmonic oscillator. The prefactors haven't been checked against measurements, and an error of 0.1 eV in a barrier changes a rate 49-fold at 25 °C and 5.6-fold at 400 °C.", "hopping, in the easiest direction": {"prefactor": "1.7e13, 1.9e13, 2.2e13, 2.4e13 (from vibrations of 12.3, 30.3 and 40.7 THz at the site, and 7.3 and 66.2 THz across the saddle)", "r²SCAN+rVV10": "7.3e9, 3.8e10, 2.6e11, 7.8e11", "PBEsol": "2.2e9, 1.5e10, 1.3e11, 4.6e11", "RPBE": "1.7e10, 7.5e10, 4.3e11, 1.1e12", "fastest_over_slowest": "7.9, 5.2, 3.2, 2.5"}}, "routes_in_r²SCAN+rVV10": {"barrier for hopping, in the easiest direction": "Routes of this height span the whole plane. On the corrected potential one of them has 2 moves, of 1.6 and 1.5 Å, and advances by (2.8, 0.0) Å."}, "sites_and_saddles_in_r²SCAN+rVV10": {"lowest site": {"place": "a bridge", "nearest_neighbours_A": "2 Pt at 1.74", "height_over_the_clean_slab's_outermost_atom_A": 1.1, "most_displaced_atom_of_the_slab": "Pt, by 0.07 Å", "adatom's_Bader_charge_e": -0.05, "adatom's_Hirshfeld_moment_muB": 0.0, "change_in_the_work_function_eV": 0.0, "atoms_around_the_adatom_A": "H 0.00 0.00 0.00; Pt 0.00 1.41 -1.02; Pt 0.00 -1.41 -1.02; Pt -1.38 0.00 -3.00; Pt 1.38 0.00 -3.00; Pt -2.79 1.39 -1.10; Pt -2.79 -1.39 -1.10; Pt 2.79 -1.39 -1.10; Pt 2.79 1.39 -1.10"}, "saddle of the hop": {"energy_over_the_lowest_site_eV": 0.199, "place": "0.6 Å from the site atop an atom", "nearest_neighbours_A": "1 Pt at 1.56", "height_over_the_clean_slab's_outermost_atom_A": 1.55, "most_displaced_atom_of_the_slab": "Pt, by 0.13 Å", "adatom's_Bader_charge_e": 0.02, "adatom's_Hirshfeld_moment_muB": 0.0, "change_in_the_work_function_eV": -0.02, "adatom's_rough_share_of_the_motion_along_the_path": 0.99, "atoms_around_the_adatom_A": "H 0.00 0.00 0.00; Pt -0.01 -0.65 -1.42; Pt -0.01 2.15 -1.54; Pt 2.77 -0.64 -1.55; Pt -2.78 -0.65 -1.55; Pt -0.01 -3.42 -1.54; Pt 1.37 0.74 -3.46; Pt -1.39 0.74 -3.46; Pt 2.78 2.14 -1.55; Pt -2.79 2.14 -1.55"}, "other site 1": {"energy_over_the_lowest_site_eV": 0.185, "place": "the site atop an atom", "nearest_neighbours_A": "1 Pt at 1.55", "height_over_the_clean_slab's_outermost_atom_A": 1.71, "most_displaced_atom_of_the_slab": "Pt, by 0.16 Å", "adatom's_Bader_charge_e": 0.03, "adatom's_Hirshfeld_moment_muB": 0.0, "change_in_the_work_function_eV": -0.02, "atoms_around_the_adatom_A": "H 0.00 0.00 0.00; Pt 0.07 0.01 -1.54; Pt -2.71 0.01 -1.70; Pt 0.06 -2.76 -1.70; Pt 0.06 2.78 -1.70; Pt 2.84 0.01 -1.70; Pt -1.31 -1.37 -3.61; Pt -1.31 1.38 -3.61; Pt 1.44 -1.36 -3.61; Pt 1.44 1.38 -3.61"}}, "clean_surface": {"work_function_eV": {"r²SCAN+rVV10": 5.83, "PBEsol": 5.8, "RPBE": 5.51}, "top_layer's_d_band_centre_from_the_Fermi_level_eV": {"r²SCAN+rVV10": {"Pt": -2.22}}}, "free_atom": {"moment_muB": {"r²SCAN+rVV10": 1.0, "PBEsol": 1.0, "RPBE": 1.0}}, "run_times": ["r²SCAN+rVV10 relaxation of a bulk metal in the DFT code (1 atoms): 10 s on 8 vCPUs (AMD EPYC).", "r²SCAN+rVV10 relaxation of a clean slab (80 atoms): 942 s on 16 vCPUs (AMD EPYC).", "search for sites and paths on the learned potential PET-MAD-S v1.6.0 (81 atoms): 142 s on 8 vCPUs (AMD EPYC).", "r²SCAN+rVV10 single points that steer the search in the DFT code, 2 runs (81 atoms): 11 to 20 s each on one H100.", "search for sites and paths on the learned potential PET-OMat-S v1.0.0, corrected to the DFT points so far, 3 runs (81 atoms): 91 to 183 s each on 8 vCPUs (AMD EPYC, Intel Xeon).", "r²SCAN+rVV10 points that settle a minimum, and its search for lower states, in the DFT code, 2 runs (81 atoms): 52 to 82 s each on one H100.", "r²SCAN+rVV10 points that settle a saddle, and its search for lower states, in the DFT code, 2 runs (81 atoms): 78 to 82 s each on one H100.", "r²SCAN+rVV10 single point of a clean slab, with the search for lower states, in the DFT code (80 atoms): 872 s on 16 vCPUs (AMD EPYC).", "r²SCAN+rVV10 states of a free atom in the DFT code (1 atoms): 39 s on 8 vCPUs (AMD EPYC).", "r²SCAN+rVV10 single points for the adatom's vibrations in the DFT code, 2 runs (81 atoms): 26 to 29 s each on one H100.", "PBEsol relaxation of a bulk metal in the DFT code (1 atoms): 7 s on 8 vCPUs (AMD EPYC).", "PBEsol relaxation of a clean slab, 2 runs (80 atoms): 21 to 359 s each on 16 vCPUs (AMD EPYC).", "PBEsol single point of a clean slab, with the search for lower states, in the DFT code (80 atoms): 27 s on one H100.", "PBEsol states of a free atom in the DFT code (1 atoms): 8 s on 8 vCPUs (AMD EPYC).", "PBEsol points that settle a minimum, and its search for lower states, in the DFT code, 2 runs (81 atoms): 34 to 38 s each on one H100.", "PBEsol points that settle a saddle, and its search for lower states, in the DFT code (81 atoms): 36 s on one H100.", "RPBE relaxation of a bulk metal in the DFT code (1 atoms): 8 s on 8 vCPUs (AMD EPYC).", "RPBE relaxation of a clean slab, 2 runs (80 atoms): 20 to 306 s each on 16 vCPUs (AMD EPYC).", "RPBE single point of a clean slab, with the search for lower states, in the DFT code (80 atoms): 27 s on one H100.", "RPBE states of a free atom in the DFT code (1 atoms): 10 s on 8 vCPUs (AMD EPYC).", "RPBE points that settle a minimum, and its search for lower states, in the DFT code, 2 runs (81 atoms): 47 to 48 s each on one H100.", "RPBE points that settle a saddle, and its search for lower states, in the DFT code (81 atoms): 40 s on one H100."]}